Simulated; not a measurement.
{"series": "Exchange of H in SiHZ3 with HF, in the gas", "what_changes": "the ligand Z, which stays", "about": "These values are gathered from the members' own records, and the series may have further members that aren't given here. A pair of members is compared in the methods that have both. The methods disagree on it if two put it in opposite orders, each by more than any stated margin, and it's otherwise too close to tell if one is within that margin. Signs are counted likewise. A percentage is null where the mean size is within the margin. Agreement between methods doesn't show that they're right.", "quantities": [{"quantity": "the reaction's enthalpy at 298 K, in kJ/mol", "methods_and_checks": ["Single points, in Gaussian bases, on PBE0-D3(BJ) structures, with shared vibrational and spin–orbit terms. CCSD(T) is in a triple-zeta basis, with MP2's correction to quadruple zeta. A member may never have been made. The check that follows covers only the members that are marked as within it. On 30 measured exchange enthalpies (nearly all the mean, per ligand, of replacing all of a centre's halides, methyls or hydrides with HF or water), ωB97M-V is off by a mean of 5 kJ/mol (11%), and passes the marks that were set beforehand."], "members": [{"member": "SiH4 (Z = H)", "note": "It's within the check.", "ωB97M-V": -110.1, "PBE0-D3(BJ)": -100.1, "r²SCAN-D4": -114.2, "ωB97M(2)": -109.4, "CCSD(T)": -111.6}, {"member": "SiHMe3 (Z = Me)", "note": "It's within the check.", "ωB97M-V": -142.0, "PBE0-D3(BJ)": -131.3, "r²SCAN-D4": -147.8, "ωB97M(2)": -139.8, "CCSD(T)": -140.9}, {"member": "SiHCl3 (Z = Cl)", "note": "It's within the check.", "ωB97M-V": -125.9, "PBE0-D3(BJ)": -114.9, "r²SCAN-D4": -133.1, "ωB97M(2)": -124.5, "CCSD(T)": -126.4}, {"member": "SiH(NMe2)3 (Z = NMe2, dimethylamido)", "note": "It's within the check.", "ωB97M-V": -155.0, "PBE0-D3(BJ)": -143.8, "r²SCAN-D4": -161.3, "ωB97M(2)": -151.6, "CCSD(T)": -154.1}], "agreement": {"margin": 4.0, "all methods": {"on_each_member's_sign": {"agree": 4, "disagree": 0}, "on_each_pair's_order": {"agree": 6, "disagree": 0}}, "PBE0-D3(BJ) against ωB97M-V": {"on_each_member's_sign": {"agree": 4, "disagree": 0}, "on_each_pair's_order": {"agree": 6, "disagree": 0}, "mean_difference": 10.7, "mean_absolute_difference_as_percent_of_the_mean_size": 8.0, "mean_absolute_difference_in_changes_between_members_as_percent_of_their_mean_size": 2.6}, "r²SCAN-D4 against ωB97M-V": {"on_each_member's_sign": {"agree": 4, "disagree": 0}, "on_each_pair's_order": {"agree": 6, "disagree": 0}, "mean_difference": -5.85, "mean_absolute_difference_as_percent_of_the_mean_size": 4.4, "mean_absolute_difference_in_changes_between_members_as_percent_of_their_mean_size": 6.5}, "ωB97M(2) against ωB97M-V": {"on_each_member's_sign": {"agree": 4, "disagree": 0}, "on_each_pair's_order": {"agree": 6, "disagree": 0}, "mean_difference": 1.92, "mean_absolute_difference_as_percent_of_the_mean_size": 1.4, "mean_absolute_difference_in_changes_between_members_as_percent_of_their_mean_size": 5.9}, "CCSD(T) against ωB97M-V": {"on_each_member's_sign": {"agree": 4, "disagree": 0}, "on_each_pair's_order": {"agree": 6, "disagree": 0}, "mean_difference": 0.0, "mean_absolute_difference_as_percent_of_the_mean_size": 0.8, "mean_absolute_difference_in_changes_between_members_as_percent_of_their_mean_size": 6.1}}}, {"quantity": "the saddle point's enthalpy over the separate reactants at 298 K, in kJ/mol", "methods_and_checks": ["Single points, in Gaussian bases, on PBE0-D3(BJ) structures, with shared vibrational and spin–orbit terms. CCSD(T) is in a triple-zeta basis, with MP2's correction to quadruple zeta. A member may never have been made. The check that follows covers only the members that are marked as within it. A check on 9 measured activation energies (of β-hydride elimination from alkyls of B, Al and Ga, and of the decay of SiH4, Si2H6 and GeH4) missed its marks, as only 5 gave a saddle in PBE0. With ωB97M-V added for such saddles, 9 of the same cases give one, and ωB97M-V is off by a mean of 10 kJ/mol (6.3%), and most on Si2H6, whose saddle lies under its products. Its changes between like molecules are 83% off, and too few are clear for a verdict. Any complex of the two reactants isn't calculated here. Where a Lewis acid meets a base such as NH3 or H2O, the barrier from their complex can be higher by 100 kJ/mol or more."], "members": [{"member": "SiH4 (Z = H)", "ωB97M-V": 128.3, "PBE0-D3(BJ)": 122.7, "r²SCAN-D4": 112.6, "ωB97M(2)": 135.6, "CCSD(T)": 141.1}, {"member": "SiHMe3 (Z = Me)", "ωB97M-V": 112.1, "PBE0-D3(BJ)": 109.0, "r²SCAN-D4": 96.1, "ωB97M(2)": 119.6, "CCSD(T)": 126.0}, {"member": "SiHCl3 (Z = Cl)", "ωB97M-V": 137.7, "PBE0-D3(BJ)": 132.7, "r²SCAN-D4": 120.1, "ωB97M(2)": 145.3, "CCSD(T)": 150.9}, {"member": "SiH(NMe2)3 (Z = NMe2, dimethylamido)", "ωB97M-V": 102.5, "PBE0-D3(BJ)": 101.2, "r²SCAN-D4": 86.6, "ωB97M(2)": 109.0, "CCSD(T)": 114.5}], "agreement": {"margin": 4.0, "all methods": {"on_each_member's_sign": {"agree": 4, "disagree": 0}, "on_each_pair's_order": {"agree": 6, "disagree": 0}}, "PBE0-D3(BJ) against ωB97M-V": {"on_each_member's_sign": {"agree": 4, "disagree": 0}, "on_each_pair's_order": {"agree": 6, "disagree": 0}, "mean_difference": -3.75, "mean_absolute_difference_as_percent_of_the_mean_size": 3.1, "mean_absolute_difference_in_changes_between_members_as_percent_of_their_mean_size": 12.2}, "r²SCAN-D4 against ωB97M-V": {"on_each_member's_sign": {"agree": 4, "disagree": 0}, "on_each_pair's_order": {"agree": 6, "disagree": 0}, "mean_difference": -16.3, "mean_absolute_difference_as_percent_of_the_mean_size": 13.6, "mean_absolute_difference_in_changes_between_members_as_percent_of_their_mean_size": 4.8}, "ωB97M(2) against ωB97M-V": {"on_each_member's_sign": {"agree": 4, "disagree": 0}, "on_each_pair's_order": {"agree": 6, "disagree": 0}, "mean_difference": 7.23, "mean_absolute_difference_as_percent_of_the_mean_size": 6.0, "mean_absolute_difference_in_changes_between_members_as_percent_of_their_mean_size": 2.9}, "CCSD(T) against ωB97M-V": {"on_each_member's_sign": {"agree": 4, "disagree": 0}, "on_each_pair's_order": {"agree": 6, "disagree": 0}, "mean_difference": 13.0, "mean_absolute_difference_as_percent_of_the_mean_size": 10.8, "mean_absolute_difference_in_changes_between_members_as_percent_of_their_mean_size": 5.0}}}]}